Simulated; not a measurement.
{"title": "Co-reactant's ligand exchange, on α-cristobalite SiO₂(101) with 4.9 single silanols per nm²: first Hf(NEtMe)₄ binds at O–H and loses NEtMe as HNEtMe; and in this step N₂H₄ replaces the grafted group's NEtMe with NHNH₂, releasing HNEtMe", "sort": "co-reactant's ligand exchange", "process": "Steps of this sort occur in a co-reactant's half-cycle of atomic layer deposition. These molecules and this surface are one of many combinations that were calculated for comparison, and need not be a working process.", "equation": "O–Hf(NEtMe)₃* + N₂H₄ → O–Hf(NEtMe)₂(NHNH₂)* + HNEtMe", "notation": "A star marks what is bound to the surface. The atoms before a grafted atom count the surface's hydrogens that its ligands have taken, and it may be bonded to more. NEtMe is ethylmethylamido.", "surface": "α-cristobalite SiO₂(101) with 4.9 single silanols per nm², carrying the product of O–H* + Hf(NEtMe)₄ → O–Hf(NEtMe)₃* + HNEtMe. Its Hf atom is bonded to one O and one OH of the face's own", "molecules": ["Hf(NEtMe)₄, tetrakis(ethylmethylamido)hafnium (TEMAH)", "N₂H₄, hydrazine", "HNEtMe, ethylmethylamine"], "series": [{"series": "on several surfaces: first Hf(NEtMe)₄ binds at X–H and loses NEtMe as HNEtMe; and in this step N₂H₄ replaces the grafted group's NEtMe with NHNH₂, releasing HNEtMe", "what_changes": "the surface", "here": "α-cristobalite SiO₂(101) with 4.9 single silanols per nm²"}, {"series": "on α-cristobalite SiO₂(101) with 4.9 single silanols per nm²: first M(NEtMe)₄ binds at O–H and loses NEtMe as HNEtMe; and in this step N₂H₄ replaces the grafted group's NEtMe with NHNH₂, releasing HNEtMe", "what_changes": "the central atom M", "here": "Hf"}, {"series": "on α-cristobalite SiO₂(101) with 4.9 single silanols per nm²: first HfL₄ binds at O–H and loses L as HL; and in this step N₂H₄ replaces the grafted group's L with NHNH₂, releasing HL", "what_changes": "the ligand L", "here": "NEtMe"}, {"series": "on α-cristobalite SiO₂(101) with 4.9 single silanols per nm²: first Hf(NEtMe)₄ binds at O–H and loses NEtMe as HNEtMe; and in this step HY replaces the grafted group's NEtMe with Y, releasing HNEtMe", "what_changes": "the molecule HY", "here": "N₂H₄"}], "method": {"slab": "The slab was cut from the bulk crystal, with two sheets of tetrahedra. Its lowest layers are held at the bulk's places, and their cut bonds are capped with H. Its top was annealed with the learned potential PET-MAD-S 1.6, and r²SCAN+rVV10 then chose among several forms. The cell has r²SCAN+rVV10's own lattice constants. For this record DFT relaxed all but the 40 held atoms of the slab's 148 (HfSi₃₂C₉H₃₉N₃O₆₄), in a periodic cell of 12.86 by 12.86 Å at 99° (1.63 nm²) that is 27.5 Å high.", "dft": "Plane-wave PAW DFT in our DFT code, with a cutoff of 540 eV (around which the plane waves fade out), the Γ point alone, Gaussian smearing of 0.01 eV and a dipole correction. Each gas is one molecule in a box, at the same cutoff. Structures were converged on r²SCAN+rVV10's own forces, to 0.03 eV/Å unless a doubt says otherwise, by our optimiser, in which a learned potential only chooses the next point. Each energy is then a single point with a search for lower electronic states, magnetic ones included. The values in HSE06-D3(BJ), rev-vdW-DF2, RPBE and ωB97M-V are such single points on r²SCAN+rVV10's structures, and not those methods' own minima or saddles. RPBE has no dispersion term, so can put a state that dispersion binds, as it does a large adsorbed molecule, far too high.", "search": "Paths were searched with the potential PET-MAD (PET-MAD-S 1.6, learned from r²SCAN without spin), with D3(BJ) added. From 9 choices of reacting atoms it relaxed 242 poses with the bonds half made, tried to climb from 33 of them to saddles, and drove the bonds from 20 other starts, and found 31 paths, repeats included. The choices were of these sorts: at the grafted Hf, with the molecule's hydrogen going straight to the NEtMe; at the grafted Hf, with the molecule's proton passed on by an OH bonded to one Si; at the grafted Hf, with the molecule's proton passed on by an OH bonded to one Hf and one Si. A second learned potential made 170 further searches for saddles and relaxed 200 poses of the adsorbed gas. 7 of the lowest paths were then tried in DFT. The record gives one that runs downhill from the gas if there is one, and otherwise the lowest, preferring those without side reactions. Each saddle has a negative curvature in DFT, and was followed down on both sides. A lower path, or another reaction altogether, may exist. Any barrier between the gas and the path's start wasn't searched for in DFT.", "zero_point_terms": "They are harmonic, from the vibrations of 22 atoms at and around the reacting bonds, with all the others held. Each is for r²SCAN+rVV10's own states, and needn't suit a method whose value is between others. None is given for a value whose free molecule isn't wholly among those atoms.", "warnings": "The optimiser's points go through the program's interface for dynamics, which can warn of a trajectory's energy whenever the search jumps to an unrelated structure. A real change of electronic state at a given structure shows against its single point, and is then listed as a doubt."}, "known_errors": ["This sort of step missed our check against measurements. Against 4 measured apparent activation energies, of silanes with silica's OH and of water with Al–CH₃, with zero-point terms added, r²SCAN+rVV10 was off by 0.27 eV on average (31% of their mean size), and too low in 2. On the same structures the error was 0.26 eV (30%) in HSE06-D3(BJ), 0.28 eV (33%) in rev-vdW-DF2, 0.48 eV (56%) in RPBE. Of 5 differences over 0.3 eV between those cases, r²SCAN+rVV10 had the right sign in 3, and was off by 0.45 eV (55%) on average. One reference was measured in supercritical CO₂, and one is our slope through two measured rates. No barrier of a metal precursor, or on a nitride, was checked. As a rough test of energies, one molecule's ligand exchanges in r²SCAN+rVV10 released this share of a whole cycle's measured heat, which includes the film's condensation: 72% for Al₂O₃.", "In 97 random steps of this kind, searched with one potential, a second search with twice the tries found a path more than 0.1 eV lower, or one with no barrier, in 16, where barriers averaged 0.9 eV. Three slower ones hadn't ended, and neither search can find a mechanism that wasn't among its routes.", "On our structures, mostly of non-metals, VASP's single points repeated 133 of r²SCAN+rVV10's barriers to 0.008 eV on average (1% of their mean size), and 159 reaction energies to 0.012 eV (1%). A finer k-mesh moved such values by under 0.01 eV on average (under 1%), and by 0.17 eV at most.", "Energies are electronic ones, extrapolated to no smearing, with no zero-point, thermal or entropy terms and no spin–orbit coupling. They hold for this slab and coverage, and the slab's size wasn't varied for this case."], "doubts": ["Some of these results are doubtful; see the notes after them."], "reacting_bonds": {"site_and_mechanism": "at the grafted Hf, with the molecule's hydrogen going straight to the NEtMe", "bonds_to_form": ["H151–N139", "Hf112–N149"], "bonds_to_break": ["N149–H151"], "bonds_free_to_break_or_stay": ["Hf112–N139"]}, "outcome": "One saddle was found on the path.", "values": [{"quantity": "barrier", "definition": "The energy of the saddle less that of the adsorbed complex. The path itself starts 0.69 eV above the latter, and no barrier between those two was calculated.", "eV": null}, {"quantity": "saddle's energy from the gas", "definition": "The energy of the saddle less that of the reactants apart. It's negative where the saddle lies below the gas's level.", "eV": null}, {"quantity": "reverse barrier, with further reactions", "definition": "The energy of the saddle less that of the path's end. It isn't that of the equation as written, since other bonds have changed too (in the path's end, H109–N115 formed).", "eV": {"HSE06-D3(BJ)": 1.45, "RPBE": 1.44, "ωB97M-V": 1.53}, "zero_point_term_to_add_eV": {"r²SCAN+rVV10": -0.2}}, {"quantity": "adsorption energy", "definition": "The energy of the adsorbed complex less that of the reactants apart. It's negative where the gas binds, before it reacts. Only places near the reacting sites were searched.", "eV": {"r²SCAN+rVV10": -1.11, "HSE06-D3(BJ)": -1.04, "rev-vdW-DF2": -1.03, "RPBE": -0.25, "ωB97M-V": -1.0}, "agreement": "The slab's 4 methods with dispersion agree on the sign, and span 0.11 eV, or 10% of r²SCAN+rVV10's value. RPBE, without dispersion, has the same sign as r²SCAN+rVV10.", "zero_point_term_to_add_eV": {"r²SCAN+rVV10": 0.1}}, {"quantity": "reaction energy, with further reactions", "definition": "The energy of the products apart less that of the reactants apart. It's negative where the step releases energy. The surface after was relaxed from this path's end, and may not be in its lowest form. It isn't that of the equation as written, since other bonds have changed too (in the surface after the step, H109–N115 formed).", "eV": {"r²SCAN+rVV10": -1.33, "HSE06-D3(BJ)": -1.26, "rev-vdW-DF2": -1.24, "RPBE": -1.54, "ωB97M-V": -1.32}, "agreement": "The slab's 4 methods with dispersion agree on the sign, and span 0.09 eV, or 7% of r²SCAN+rVV10's value. RPBE, without dispersion, has the same sign as r²SCAN+rVV10."}, {"quantity": "reaction energy to the lowest product found", "definition": "The same equation's energy, to the lowest product of a separate search over sites and conformers, which a learned potential proposed and DFT relaxed. No path to that product was calculated. This case's series take this value. Its route or site, before it relaxed: at the grafted Hf, with the molecule's hydrogen going straight to the NEtMe. In it Hf112 is bonded to O98, N127, N139, N149 and O104; N149 is bonded to H152, N150 and Hf112.", "eV": {"r²SCAN+rVV10": -0.28, "HSE06-D3(BJ)": -0.25, "rev-vdW-DF2": -0.28, "RPBE": -0.45, "ωB97M-V": -0.24}, "agreement": "The slab's 4 methods with dispersion agree on the sign, and span 0.04 eV, or 14% of r²SCAN+rVV10's value. RPBE, without dispersion, has the same sign as r²SCAN+rVV10."}, {"quantity": "reaction energy before anything leaves, with further reactions", "definition": "The energy of the path's end less that of the reactants apart. It isn't that of the equation as written, since other bonds have changed too (in the path's end, H109–N115 formed).", "eV": {"r²SCAN+rVV10": -1.24, "HSE06-D3(BJ)": -1.16, "rev-vdW-DF2": -1.17, "RPBE": -0.42, "ωB97M-V": -1.27}, "agreement": "The slab's 4 methods with dispersion agree on the sign, and span 0.11 eV, or 9% of r²SCAN+rVV10's value. RPBE, without dispersion, has the same sign as r²SCAN+rVV10.", "zero_point_term_to_add_eV": {"r²SCAN+rVV10": 0.17}}, {"quantity": "desorption energy of what leaves, with further reactions", "definition": "The energy of the products apart less that of the path's end. It includes the surface's relaxation afterwards, and no barrier to it was searched for. It isn't that of the equation as written, since other bonds have changed too (in the surface after the step, H109–N115 formed; in the path's end, H109–N115 formed).", "eV": {"r²SCAN+rVV10": -0.09, "HSE06-D3(BJ)": -0.1, "rev-vdW-DF2": -0.06, "RPBE": -1.12, "ωB97M-V": -0.05}, "agreement": "The slab's 4 methods with dispersion agree on the sign, and span 0.05 eV. RPBE, without dispersion, has the same sign as r²SCAN+rVV10."}], "notes": ["No rate is given, since the barrier or the vibrations that were calculated don't support one."], "states": {"about": "All of these are r²SCAN+rVV10's, unless a key names another method. An atom's number is its place in the cell, and a bonded neighbour is any atom within about 1.3 times the sum of the covalent radii, which at a saddle can be a mere contact. Energies count from the surface before the step, with any arriving gas far away. An imaginary wavenumber is from DFT's curvature along a direction that the optimiser's model gave, so its size is a lower limit. Stiff vibrations are the harmonic ones above 1300 cm⁻¹, of the atoms around the reacting bonds alone. A slab's gap and edges are those of the whole thin slab at its k-points, surface states and underside included, so they aren't the material's own. Where a molecule has no bound empty level, its LUMO is a state of its box. The dipole is the whole cell's, and is positive where its positive end is on top.", "in_order": [{"state": "the surface before the step", "is": "a minimum", "lengths_Å": {"Hf112–N139": 2.04}, "bonded_neighbours_Å": {"Hf112": "O98 1.99, O104 2.53, N127 2.03, N139 2.04, N115 2.11", "N139": "C140 1.45, C138 1.45, Hf112 2.04"}, "bader_charges_e": {"Hf112": 2.52, "N139": -1.27}, "gap_eV": {"r²SCAN+rVV10": 3.57, "HSE06-D3(BJ)": 4.36}, "band_edges_from_the_vacuum_eV": {"r²SCAN+rVV10": {"highest_filled": -4.76, "lowest_empty": -1.2}, "HSE06-D3(BJ)": {"highest_filled": -5.38, "lowest_empty": -1.02}}, "dipole_e_Å": 0.29}, {"state": "the arriving gas", "is": "a molecule of N₂H₄", "lengths_Å": {"N149–H151": 1.02}, "stiff_vibrations_per_cm": [1304, 1337, 1673, 1687, 3441, 3454, 3547, 3553], "bonded_neighbours_Å": {"N149": "H152 1.01, H151 1.02, N150 1.43", "H151": "N149 1.02"}, "bader_charges_e": {"N149": -0.69, "H151": 0.33}, "homo_lumo_gap_eV": {"r²SCAN+rVV10": 5.77, "HSE06-D3(BJ)": 6.32}}, {"state": "the adsorbed complex", "is": "a minimum off the path, the lowest that was found with the gas whole, which may lie at another site", "energy_eV": -1.11, "lengths_Å": {"N149–H151": 1.02, "N149–H108": 1.56, "N150–H101": 1.73}, "bonded_neighbours_Å": {"H101": "O97 0.99", "H108": "O104 1.04", "N149": "H152 1.02, H151 1.02, N150 1.43", "N150": "H154 1.01, H153 1.02, N149 1.43", "H151": "N149 1.02"}, "bader_charges_e": {"H101": 0.64, "H108": 0.63, "N149": -0.73, "N150": -0.72, "H151": 0.37, "sum over the atoms from the gas": 0.13}, "gap_eV": {"r²SCAN+rVV10": 3.65, "HSE06-D3(BJ)": 4.27}, "dipole_e_Å": 0.64}, {"state": "the path's start", "is": "a minimum", "energy_eV": -0.42, "lengths_Å": {"H151–N139": 2.49, "Hf112–N149": 2.54, "N149–H151": 1.01, "Hf112–N139": 2.1}, "other_bonds_since_the_reactants": "Hf112–N150 formed"}, {"state": "the saddle", "is": "a saddle", "energy_eV": 0.11, "lengths_Å": {"H151–N139": 1.36, "Hf112–N149": 2.3, "N149–H151": 1.26, "Hf112–N139": 2.25}, "angles_deg": {"N149–H151–N139": 143, "Hf112–N139–H151": 72, "H151–N149–Hf112": 71, "N139–Hf112–N149": 66}, "imaginary_wavenumber_per_cm": 1220, "bonded_neighbours_Å": {"Hf112": "O98 2.02, O104 2.71, N127 2.04, N115 2.18, N139 2.25, N149 2.30, N150 2.34, H151 2.23", "N139": "C140 1.47, C138 1.47, Hf112 2.25", "N149": "H152 1.01, H151 1.26, N150 1.43, Hf112 2.30", "H151": "N149 1.26, Hf112 2.23"}, "bader_charges_e": {"Hf112": 2.56, "N139": -1.23, "N149": -0.86, "H151": 0.48}, "gap_eV": {"r²SCAN+rVV10": 3.69, "HSE06-D3(BJ)": 4.37}, "dipole_e_Å": 0.69, "other_bonds_since_the_reactants": "Hf112–N150 formed"}, {"state": "the path's end", "is": "a minimum", "energy_eV": -1.24, "lengths_Å": {"H151–N139": 1.02, "Hf112–N149": 2.06, "N149–H151": 2.95, "Hf112–N139": 2.37}, "bonded_neighbours_Å": {"Hf112": "O98 2.00, N127 2.02, N149 2.06, N115 2.28, N150 2.28, N139 2.37", "N139": "H151 1.02, C140 1.48, C138 1.49, Hf112 2.37", "N149": "H152 1.01, N150 1.44, Hf112 2.06", "H151": "N139 1.02"}, "bader_charges_e": {"Hf112": 2.56, "N139": -1.1, "N149": -0.9, "H151": 0.36}, "gap_eV": {"r²SCAN+rVV10": 4.4, "HSE06-D3(BJ)": 4.93}, "dipole_e_Å": 1.06, "other_bonds_since_the_reactants": "H109–N115 and Hf112–N150 formed, and O104–Hf112 and O105–H109 parted"}, {"state": "the surface after the step", "is": "a minimum", "lengths_Å": {"Hf112–N149": 2.07}, "stiff_vibrations_per_cm": [1301, 1400, 1647, 3416, 3441, 3502, 3544, 3733], "bonded_neighbours_Å": {"Hf112": "O98 1.97, O105 2.04, N149 2.07, N127 2.10, N150 2.27, N115 2.43", "N149": "H152 1.01, N150 1.43, Hf112 2.07"}, "bader_charges_e": {"Hf112": 2.6, "N149": -0.89}, "gap_eV": {"r²SCAN+rVV10": 4.26, "HSE06-D3(BJ)": 4.86}, "band_edges_from_the_vacuum_eV": {"r²SCAN+rVV10": {"highest_filled": -4.86, "lowest_empty": -0.6}, "HSE06-D3(BJ)": {"highest_filled": -5.5, "lowest_empty": -0.65}}, "dipole_e_Å": 0.98, "other_bonds_since_the_reactants": "O105–Hf112, H109–N115 and Hf112–N150 formed, and O104–Hf112 and O105–H109 parted"}, {"state": "the leaving gas", "is": "a molecule of C₃H₉N", "lengths_Å": {"H151–N139": 1.01}, "bonded_neighbours_Å": {"N139": "H151 1.01, C140 1.45, C138 1.45", "H151": "N139 1.01"}, "bader_charges_e": {"N139": -1.03, "H151": 0.33}, "homo_lumo_gap_eV": {"r²SCAN+rVV10": 5.15, "HSE06-D3(BJ)": 5.6}}]}, "structures": {"about": "Positions in Å of the reacting groups and the atoms that hold them, with the vacuum along +z. The slab is periodic in its plane, so two bonded atoms may be printed a cell apart. The minima and saddles are r²SCAN+rVV10's.", "the path's start": "O98 1.59 11.34 13.87; O104 4.65 11.56 14.15; Hf112 2.37 11.58 15.69; N115 2.54 13.81 15.84; N127 0.56 11.51 16.64; C137 1.52 7.82 16.80; C138 2.11 8.61 15.64; N139 3.08 9.64 16.03; C140 4.26 9.03 16.60; H141 0.82 7.07 16.42; H142 0.99 8.47 17.49; H143 2.30 7.28 17.35; H144 1.29 9.09 15.09; H145 2.59 7.92 14.93; H146 4.42 8.03 16.21; H147 4.23 8.92 17.71; H148 5.18 9.59 16.36; N149 3.36 11.73 18.03; N150 4.32 11.97 16.99; H151 3.40 10.74 18.25; H152 3.55 12.27 18.87; H153 5.19 11.46 17.11; H154 4.52 12.96 16.95", "the saddle": "O98 1.63 11.30 13.91; O104 4.62 11.53 14.15; Hf112 2.42 11.71 15.72; N115 2.64 13.87 15.82; N127 0.58 11.67 16.59; C137 1.72 7.71 17.13; C138 2.08 8.61 15.96; N139 3.10 9.63 16.27; C140 4.41 9.03 16.54; H141 0.98 6.97 16.83; H142 1.31 8.30 17.96; H143 2.60 7.17 17.50; H144 1.18 9.12 15.61; H145 2.44 8.00 15.12; H146 4.47 8.03 16.10; H147 4.61 8.94 17.61; H148 5.22 9.61 16.10; N149 3.16 11.51 17.89; N150 4.29 11.94 17.13; H151 2.98 10.36 17.41; H152 3.15 11.84 18.84; H153 5.12 11.38 17.26; H154 4.50 12.92 17.28", "the path's end": "O98 1.20 11.18 14.01; O104 5.01 11.46 14.13; Hf112 1.25 11.31 16.00; N115 1.84 13.51 16.07; N127 -0.52 11.66 16.92; C137 -1.49 7.77 15.88; C138 -0.55 8.76 15.23; N139 0.65 9.02 16.06; C140 1.69 7.98 15.86; H141 -2.35 7.58 15.24; H142 -1.87 8.17 16.83; H143 -1.01 6.81 16.07; H144 -1.06 9.70 15.06; H145 -0.20 8.40 14.26; H146 1.26 6.98 15.80; H147 2.38 8.01 16.71; H148 2.23 8.19 14.94; N149 2.55 10.87 17.53; N150 3.38 10.59 16.39; H151 0.35 8.96 17.03; H152 3.05 10.84 18.41; H153 3.70 9.63 16.32; H154 4.15 11.23 16.23"}, "notes_on_the_results": {"doubts": ["The path's start lies 0.69 eV above the adsorbed complex. No path up to it was converged, so a higher saddle may lie there. Or a much easier way may start from that complex.", "What leaves is still bonded at the path's end (Hf112–N139), yet its leaving costs little or nothing. The surface's rearrangement afterwards probably hides that cost, so the desorption energy and the largest rise may be far too low.", "By the path's end, H109–N115 formed, and O105–H109 parted too. The equation doesn't show that, and the energies include it.", "Another proposed path, which might be lower, came to nothing in DFT. Its hardest step came after the ligand was freed.", "One of the potential's lowest adsorbed complexes reacted as DFT relaxed it, by this step or another, so there may be a way with no barrier, or a deeper well before the saddle."]}, "run_times": ["search for the lowest product with the learned potential PET-MAD and D3(BJ), 2 runs (154 to 161 atoms): 701 to 1,077 s each on 16 vCPUs (AMD EPYC, Intel Xeon).", "first guesses at the step's saddles with the learned potential PET-MAD and D3(BJ), 2 runs (154 to 161 atoms): 890 to 946 s each on 16 vCPUs (AMD EPYC).", "relaxations with a learned potential, and not DFT, 3 runs (141 to 154 atoms): 43 to 71 s each on one shared H100.", "checks of the proposed structures with the learned potential PET-MAD and D3(BJ), 3 runs (154 to 161 atoms): 67 to 2,969 s each on 8 vCPUs (AMD EPYC, Intel Xeon).", "r²SCAN+rVV10 relaxation in our DFT code, with the learned potential PET-MAD choosing the steps, 17 runs (112 to 154 atoms): 32 to 474 s each on 16 vCPUs (AMD EPYC, AMD EPYC 9755, Intel Xeon, Intel Xeon 6975P-C).", "r²SCAN+rVV10 single point in our DFT code, with a search for lower electronic states, 20 runs (112 to 154 atoms): 43 to 531 s each on 16 vCPUs (AMD EPYC, Intel Xeon, Intel Xeon 6975P-C).", "r²SCAN+rVV10 relaxation of a molecule in our DFT code, with the learned potential PET-MAD choosing the steps (49 atoms): 60 s on 16 vCPUs (AMD EPYC).", "r²SCAN+rVV10 single point of a molecule in our DFT code, with a search for lower electronic states (49 atoms): 68 s on 16 vCPUs (AMD EPYC).", "search for the step's paths with the learned potential PET-MAD and D3(BJ) (154 atoms): 10,659 s on 16 vCPUs (AMD EPYC).", "searches for saddles and their ends with a learned potential, and not DFT, 3 runs (154 atoms): 34 to 845 s each on one shared H100.", "turning groups about their bonds, with no energies: 4 s on 4 vCPUs (AMD EPYC).", "r²SCAN+rVV10 relaxation of a molecule in our DFT code, with the learned potential PET-MAD choosing the steps, 3 runs (6 to 13 atoms): 19 to 46 s each on 8 vCPUs (AMD EPYC, Intel Xeon).", "r²SCAN+rVV10 single point of a molecule in our DFT code, with a search for lower electronic states, 3 runs (6 to 13 atoms): 15 to 49 s each on 8 vCPUs (AMD EPYC, Intel Xeon).", "r²SCAN+rVV10 search for saddles and their ends in our DFT code, with the learned potential PET-MAD choosing the steps (154 atoms): 6,096 s on 16 vCPUs (Intel Xeon).", "rev-vdW-DF2 single point in our DFT code, with a search for lower electronic states, 2 runs (141 to 148 atoms): 63 to 75 s each on 16 vCPUs (AMD EPYC).", "RPBE single point in our DFT code, with a search for lower electronic states, 2 runs (141 to 148 atoms): 64 to 81 s each on 16 vCPUs (AMD EPYC, Intel Xeon).", "HSE06-D3(BJ) single point in our DFT code, with a search for lower electronic states (141 atoms): 239 s on 16 vCPUs (AMD EPYC).", "ωB97M-V single point in our DFT code, with a search for lower electronic states (141 atoms): 1,303 s on 16 vCPUs (AMD EPYC).", "rev-vdW-DF2 single point of a molecule in our DFT code, with a search for lower electronic states, 2 runs (6 to 13 atoms): 17 to 26 s each on 8 vCPUs (AMD EPYC).", "RPBE single point of a molecule in our DFT code, with a search for lower electronic states, 2 runs (6 to 13 atoms): 12 to 13 s each on 8 vCPUs (AMD EPYC).", "HSE06-D3(BJ) single point of a molecule in our DFT code, with a search for lower electronic states, 2 runs (6 to 13 atoms): 21 to 52 s each on 8 vCPUs (AMD EPYC, Intel Xeon).", "ωB97M-V single point of a molecule in our DFT code, with a search for lower electronic states, 2 runs (6 to 13 atoms): 62 to 76 s each on 8 vCPUs (AMD EPYC).", "HSE06-D3(BJ) single point in our DFT code, with a search for lower electronic states (148 atoms): 20 s on one H200.", "ωB97M-V single point in our DFT code, with a search for lower electronic states (148 atoms): 35 s on one H200.", "rev-vdW-DF2 single points on 4 structures in our DFT code, with a search for lower electronic states (154 atoms): 446 s on 16 vCPUs (Intel Xeon).", "RPBE single points on 4 structures in our DFT code, with a search for lower electronic states (154 atoms): 164 s on 16 vCPUs (AMD EPYC).", "HSE06-D3(BJ) single points on 4 structures in our DFT code, with a search for lower electronic states (154 atoms): 1,050 s on 16 vCPUs (AMD EPYC).", "a run of our DFT code that needed more memory (141 atoms): 620 s on 16 vCPUs (AMD EPYC).", "ωB97M-V single points on 4 structures in our DFT code, with a search for lower electronic states (154 atoms): 4,320 s on 32 vCPUs (AMD EPYC 9755).", "r²SCAN+rVV10 force constants by finite differences in our DFT code, 5 runs (141 to 154 atoms): 1,065 to 3,102 s each on 16 vCPUs (AMD EPYC, Intel Xeon).", "r²SCAN+rVV10 force constants by finite differences in our DFT code, 2 runs (6 to 13 atoms): 100 to 203 s each on 8 vCPUs (AMD EPYC)."]}